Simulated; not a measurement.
{"formula": "ScTaPt2Sn2", "space_group": "Pmn2_1", "property": "orbital make-up of the electronic states", "method": {"name": "r²SCAN, with Löwdin's projections of the states", "program": "our DFT code", "known_error": "In our tests on 61 crystals, our DFT code and VASP agreed within 0.05 eV on a centre and 1 point on a share nine times in ten, but another choice of orbitals often changes a share by 10 to 60% of itself, and typically moves a centre by 0.1 eV, or by 0.3 for an early metal's d and 0.7 for a metal's p."}, "notes": ["Our DFT code projects the states on free atoms' orbitals, made orthogonal by Löwdin's method, and our own script averages over energy, so counts and shares are approximate.", "A shell's centre is the mean energy of the middle 80% of its filled states, over all its element's atoms, and its marks are the means around their 10% and 90% points. Its count includes its share of the bonds, so a formally empty shell has one too.", "Energies are from the valence-band top, and states are counted down to −12 eV, or −17 for Sc 3d, Ta 5d, Sn 5s and Sn 5p. A shell may have gaps between its marks, so its centre is a mean and needn't be a level. Weight in a distant band can pull a mark far out, and the centre too.", "The shares of the highest filled and the lowest empty state are means over any states that are degenerate with them. Those within 0.3 eV can differ, since a flatter band nearby can outweigh that state.", "The rest of the states lies in shells that aren't named, such as most elements' outer s, or in no orbital, as between the atoms. Most metals' empty p shells aren't projected on, so their neighbours' counts and shares take in part of that weight.", "The d shell of Sc is wide enough to take in part of the neighbours' states, so its weight in the filled states can be too high.", "These states are calculated without spin–orbit coupling, which would split Pt 5d, Sn 5p and Ta 5d.", "The remaining notes are on the crystal's structure and ground state.", "In an intermetallic compound, boride, carbide or silicide of a transition metal, the gap in r²SCAN can be too wide as well as too narrow."], "caution": "The crystal's structure or ground state is in some doubt; see the notes after the results.", "values": {"filled_shells": {"Sc 3d": {"electrons_per_atom": 1.8, "centre_eV": -2.14, "lower_mark_eV": -5.8, "upper_mark_eV": -0.5}, "Ta 5d": {"electrons_per_atom": 3.8, "centre_eV": -2.78, "lower_mark_eV": -6.0, "upper_mark_eV": -0.7}, "Pt 5d": {"electrons_per_atom": 8.9, "centre_eV": -4.31, "lower_mark_eV": -5.5, "upper_mark_eV": -2.8}, "Sn 5s": {"electrons_per_atom": 1.4, "centre_eV": -7.96, "lower_mark_eV": -9.6, "upper_mark_eV": -3.0}, "Sn 5p": {"electrons_per_atom": 3.1, "centre_eV": -3.12, "lower_mark_eV": -5.9, "upper_mark_eV": -0.8}}, "shares_within_0.3_eV_of_the_valence_band_top_percent": {"Sc 3d": 36, "Ta 5d": 30, "Sn 5p": 18, "Pt 5d": 8, "Sn 5s": 1, "the rest": 7}, "shares_within_0.3_eV_of_the_conduction_band_bottom_percent": {"Ta 5d": 51, "Pt 5d": 19, "Sn 5p": 15, "Sc 3d": 12, "Sn 5s": 1, "the rest": 3}, "shares_of_the_highest_filled_state_percent": {"Sc 3d": 43, "Ta 5d": 26, "Sn 5p": 17, "Pt 5d": 8, "the rest": 7}, "shares_of_the_lowest_empty_state_percent": {"Ta 5d": 53, "Pt 5d": 20, "Sn 5p": 14, "Sc 3d": 10, "the rest": 2}}, "structure": {"cell": {"a": 4.445, "b": 8.907, "c": 6.295}, "sites": [["Sc", "2a", 0, 0.1225, 0], ["Ta", "2a", 0, 0.6249, 0.0096], ["Pt", "2a", 0, 0.386, 0.2687], ["Pt", "2a", 0, 0.8635, 0.243], ["Sn", "2a", 0, 0.1218, 0.4953], ["Sn", "2a", 0, 0.6303, 0.5165]], "relaxed_in": "r²SCAN", "starting_structure": "a calculated one from the Open Quantum Materials Database"}, "ground_state": {"method": "r²SCAN", "program": "our DFT code", "energy_above_hull_meV_per_atom": 14, "magnetic_order": "none"}, "notes_on_the_results": {"notes": ["The remaining notes are on the crystal's structure and ground state.", "The crystal lies 14 meV per atom above another structure of this formula, one from our own calculations in space group I-42d."]}, "run_times": {"this_property": ["Our DFT code, r²SCAN single point with density of states (12 atoms, 140 k-points, 819-point k-mesh for the density of states): 43 s on 16 vCPUs (AMD EPYC)."]}}